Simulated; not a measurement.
{"formula": "AgCoO2", "space_group": "P6_3/mmc", "property": "barrier to an ion's migration", "of": {"ion": "Ag", "charge": 1, "mechanism": "interstitial", "path": "the easiest"}, "method": {"name": "r²SCAN+U (U = 2.3 eV on Co) in a supercell, on paths from nudged elastic bands in the learned potential PET-MAD", "program": "The DFT code, with UPET 0.3.1 and ASE 3.30 for the paths", "known_error": "For insulators' own interstitials we have compared only four barriers with measurements, and plain r²SCAN was 0.2 to 0.4 eV too low for F in three fluorites, and 0.06 for Ag in AgBr."}, "notes": ["The barrier is the least energy, above the lowest form of one isolated interstitial, at which the hops that were found join into an endless path. The energy to make the interstitial, its binding to other defects, and zero-point motion are left out.", "The supercell has 72 atoms and repeats every 8.6 Å, with the crystal's lattice held. The interstitial is made by adding Ag⁺, against a uniform background charge, so no polaron goes with it.", "The potential's own figures, the hops' lengths and the size corrections come from structures that the learned potential PET-MAD relaxed and DFT didn't. The potential was trained on r²SCAN, and has no notion of charge.", "Each energy has its own size correction, for the strain between the defect and its periodic copies, which the potential finds in a cell of 288 atoms.", "The search follows a limited number of forms and hops, and can miss a lower path.", "Fixed settings of the search for hops, unless a run says otherwise: BFGS relaxes the defect's forms to 0.015 eV/Å or for 150 steps, whichever comes first. Each hop is first relaxed halfway along, in up to 5 of the roomiest ways past the atoms in between. Only hops that may bear on a barrier, and a few more, get a band, by one of those ways. Another way gets one only if its middle lies below that band's top, so a lower way can be missed. A band starts with 5 to 9 images between its ends, and has springs of 1 eV/Å² and the improved tangent. FIRE moves it to 0.3 eV/Å or for 25 steps, and then, with its top image climbing and looser limits for the others, to 0.04 eV/Å or for 80 steps. A band that passes a resting place is split there. A top image that hasn't settled is then moved on its own, by BFGS. A hop is given up if its ends relax to other places, if over 0.12 eV/Å is left on its top image, or if an atom jumps over 2.2 Å between images. In a larger cell BFGS relaxes each form and saddle to 0.01 eV/Å or for 110 steps, with a saddle kept from moving along its unstable mode, or along its band if none is found. It counts as lost there if its fastest atom's distance to one of its 4 nearest neighbours changes by over 0.3 Å. Any band still running 120 minutes into the search is stopped, and so is any relaxation at 180 minutes.", "Fixed settings of the denser bands in PET-MAD: up to 12 hops that still have no saddle, and may decide the easiest path or the barrier that was asked for, get such bands from two starts, and keep the lower. Those have 7 to 35 images between their ends, whatever number the run has set, and springs of 5 eV/Å². FIRE moves them whole for up to 250 steps, and only then do their top images climb, by BFGS. They are given up 220 minutes into the search, and in this potential the search's other two limits on time are 180 minutes longer than usual.", "Fixed settings of DFT's correction of a hop: it takes up to 10 quasi-Newton steps, which start from the potential's force constants and move no atom over 0.2 Å. They end once the next is predicted to change the energy by under 0.02 eV, or 0.06 after the last that is allowed, and that change is added. A saddle whose first forces reach 0.15 eV/Å (rms) is also tested by a step off it, if any step is left.", "The remaining notes are on the crystal's structure and ground state.", "r²SCAN+U puts Cu's and Ag's filled d levels too high, so such a compound's gap is typically 0.8 to 1.5 eV too narrow, and can close."], "caution": "Some of these results are doubtful; see the notes after them.", "structure": {"cell": {"a": 2.867, "c": 12.254}, "sites": [["Ag", "2c", "1/3", "2/3", 0.25], ["Co", "2a", 0, 0, 0], ["O", "4f", "1/3", "2/3", 0.0784]], "relaxed_in": "r²SCAN+U (U = 2.3 eV on Co)", "starting_structure": "a calculated one from the Materials Project"}, "values": {"barrier_eV": 0.12, "path_crosses_the_crystal": "in the ab plane", "hops_calculated_in_DFT": [{"between": "form B and form A", "length_Å": 1.02, "saddle_above_the_lowest_form_eV": 0.08}, {"between": "form A and form A", "atoms_move_by_Å": [1.5, 1.37, 1.37], "saddle_above_the_lowest_form_eV": 0.12}, {"between": "form A and form A", "only_turns_in_place": true, "atoms_move_by_Å": [1.03, 0.95], "saddle_above_the_lowest_form_eV": 0.12}, {"between": "form A and form A", "atoms_move_in_step": false, "atoms_move_by_Å": [2.87, 1.02, 1.02], "saddle_above_the_lowest_form_eV": 0.14}], "energy_above_the_lowest_form_eV": {"form B": 0.0, "form A": 0.03}, "neighbours_of_the_ion_that_moves_farthest": {"at_the_limiting_saddle": "2 O at 2.08 Å and 1 Co at 2.51 Å", "nearest_other_atom_there": "Ag at 2.36 Å", "nearest_O_there_had_they_not_moved": "1.94 to 1.97 Å"}, "size_correction_in_the_barrier_eV": -0.02, "by_the_learned_potential_alone": {"barrier_eV": 0.03, "energies_along_the_limiting_hop_without_size_correction_eV": [0.0, 0.04, 0.11, 0.14, 0.12, 0.06, 0.0], "limiting_hop_bows_by_Å": 0.4}}, "ground_state": {"method": "r²SCAN+U", "program": "dft", "energy_above_hull_meV_per_atom": 0, "magnetic_order": "none"}, "notes_on_the_results": {"notes": ["As the potential relaxes it, without DFT, the interstitial can rest in several forms. Form A is a pair of Ag atoms 2.39 Å apart, in place of one on a site of Ag. Form B, which is 0.03 eV lower, is at (0.67, 0.33, 0.17), with 3 O at 2.15 Å, 3 Co at 2.76 Å and 3 Ag at 2.41 Å.", "On the potential's interstitial and saddle, r²SCAN+U found forces of 0.16 eV/Å (rms). Relaxing them in r²SCAN+U moved atoms by up to 0.10 Å. That took 1 step for the interstitial and 1 step for the saddle.", "Of 40 candidate hops, the potential has a finished band for 7. The search dropped 23 of the 40 beforehand, for lying over about 5 eV halfway or for sliding to another resting place. With no correction for the cell's size, it has the limiting hop's top at 0.14 eV. The lowest hops that this calculation left to the potential are one from form A to form A, in which the interstitial only turns in place, 2 atoms moving by 1.67 and 1.30 Å, with its top at 1.60 eV; one from form A to form A, in which 3 atoms move together, by 1.99, 1.37 and 1.37 Å, at 1.64 eV. Those with no finished band include one from form B to form A, in which 3 atoms move, by 2.16, 1.90 and 1.02 Å, whose roughly relaxed middle lies at 0.16 eV.", "Joining hops into one network in all three directions takes 5.69 eV, by a calculation that rests partly on structures which only the potential relaxed. As the potential relaxes it, the path of the 5.69 eV hop bows 2.8 Å, so there may be other ways between its ends, which weren't followed.", "In the supercell the potential has 0.14 eV for the saddle that limits its own easiest path, and on the same structures, with no atom moved, a second potential, PET-OMat, has 0.19 eV."]}, "run_times": {"this_property": ["The learned potential PET-MAD, relaxations and nudged elastic bands for an interstitial's hops, then single points of the smaller cell in PET-OMat (73 atoms, at least 7 paths, minima and saddles relaxed again with 289 atoms): 43 min on 16 vCPUs (Intel Xeon).", "The learned potential PET-MAD, finite-difference Hessian to precondition DFT's steps, 6 runs (73 atoms): 55 to 71 s each on 4 vCPUs (AMD EPYC), summing to 6.7 min.", "r²SCAN+U single point, 16 runs (73 atoms, 1 k-point, charged cell): 24 to 47 s each on 4 vCPUs (Intel Xeon), summing to 9.2 min.", "Together these used 13 vCPU-hours."]}}